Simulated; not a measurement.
{"formula": "LiAg3O2", "space_group": "Ibam", "property": "elastic stiffness", "method": {"name": "r²SCAN, from the stresses under strains of about 1% with the atoms relaxed, at 0 K", "program": "dft", "known_error": "In our tests of r²SCAN on semiconductors and insulators without moments, the bulk modulus was typically 6% from the measured one (167 crystals), and the shear modulus 4%, mostly too high (57)."}, "notes": ["The constants are the independent ones, in Voigt's notation, with x along a and y in the plane of a and b.", "The first three moduli are a polycrystal's, as Hill's means of Reuss's and Voigt's bounds, and they give the sound speeds and the Debye temperature. The hydrostatic bulk modulus is a single crystal's, in the limit of zero pressure. The minimum conductivity is Cahill's estimate of what vibrations alone would carry in the same solid fully disordered, at high temperature, and isn't the crystal's.", "An elastically stable crystal can still have unstable vibrations.", "The remaining notes are on the crystal's structure and ground state.", "r²SCAN puts Cu's and Ag's filled d levels too high, so such a compound's gap is typically 0.8 to 1.5 eV too narrow, and can close."], "values": {"bulk_modulus_GPa": 79.7, "shear_modulus_GPa": 21.5, "young_modulus_GPa": 59.1, "poisson_ratio": 0.38, "elastically_stable": true, "elastic_constants_GPa": {"C11": 106, "C12": 68.4, "C13": 48.3, "C22": 104, "C23": 60.9, "C33": 158, "C44": 26.1, "C55": 10.9, "C66": 18.6}, "density_g_per_cm3": 7.18, "hydrostatic_bulk_modulus_GPa": 79.0, "bulk_modulus_bounds_GPa": [79.0, 80.4], "shear_modulus_bounds_GPa": [19.1, 23.8], "universal_anisotropy_index": 1.3, "bulk_over_shear_modulus": 3.71, "young_moduli_along_x_y_z_GPa": [60.4, 53.3, 121], "linear_compressibilities_along_x_y_z_per_TPa": [5.2, 4.43, 3.03], "longitudinal_sound_speed_km_per_s": 3.89, "transverse_sound_speed_km_per_s": 1.73, "mean_sound_speed_km_per_s": 1.95, "debye_temperature_K": 241, "minimum_lattice_thermal_conductivity_W_per_m_K": 0.7}, "measured": ["Measured: density 7.04 g/cm³."], "structure": {"cell": {"a": 5.963, "b": 9.948, "c": 5.657}, "sites": [["Li", "4a", 0, 0, 0.25], ["Ag", "4d", 0.5, 0, 0], ["Ag", "8e", 0.25, 0.25, 0.25], ["O", "8j", 0.1808, 0.0959, 0]], "relaxed_in": "r²SCAN", "starting_structure": "a measured one from the Crystallography Open Database"}, "ground_state": {"method": "r²SCAN", "program": "dft", "energy_above_hull_meV_per_atom": 0, "magnetic_order": "none"}, "run_times": {"this_property": ["r²SCAN relaxation in a fixed cell for the elastic constants, 7 runs (12 atoms, 5×5×5 k-mesh): from 5 s (1 step) to 15 s (4 steps) on 16 vCPUs (AMD EPYC), summing to 80 s."]}}